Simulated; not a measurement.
{"formula": "Cs2CaCl3F", "space_group": "Immm", "property": "effective masses", "method": {"name": "r²SCAN+rVV10 without spin–orbit coupling or phonons, as the bare bands' conductivity masses, averaged over each edge's carriers at 300 K", "program": "The DFT code and BoltzTraP2 26.3.1", "known_error": "We have no test on bands as narrow as its holes', whose masses depend strongly on the functional, and whose real carriers often hop as small polarons, while in our tests the electrons' masses of 12 semiconductors were 8% off HSE06's."}, "notes": ["A carrier's mass is the harmonic mean over directions.", "The distance to the next band is the least at one k-point, among the states within 0.1 eV of the edge.", "Values are capped at 50 mₑ. A heavier mass is only rough, and the interpolation's noise can make it far too light.", "Coordinates of k are in the reciprocal axes of the conventional cell.", "The remaining notes are on the crystal's structure and ground state.", "The gap of a halide in r²SCAN+rVV10 is typically 25 to 35% too narrow, by our tests."], "caution": "Some of these results are doubtful; see the notes after them.", "values": {"electron_mass_mₑ": 0.44, "electron_masses_by_direction_mₑ": {"along a": 0.4, "along b": 0.44, "along c": 0.49}, "electron_density_of_states_mass_mₑ": 0.43, "effective_density_of_conduction_states_at_300_K_per_cm3": 7.1e+18, "conduction_bottom_at": "Γ", "distance_to_the_next_conduction_band_eV": 0.29, "hole_mass_mₑ": 3.8, "hole_masses_by_direction_mₑ": {"along a": 2.0, "along b": 3.6, "along c": "over 50"}, "hole_density_of_states_mass_mₑ": 6.3, "effective_density_of_valence_states_at_300_K_per_cm3": 4e+20, "valence_top_at": "Γ", "distance_to_the_next_valence_band_eV": 0.0}, "structure": {"cell": {"a": 4.43, "b": 5.454, "c": 17.695}, "sites": [["Cs", "4i", 0, 0, 0.3515], ["Ca", "2a", 0, 0, 0], ["Cl", "2d", 0.5, 0, 0.5], ["Cl", "4i", 0, 0, 0.1567], ["F", "2b", 0, 0.5, 0.5]], "relaxed_in": "r²SCAN+rVV10", "starting_structure": "a calculated one from the Alexandria database"}, "ground_state": {"method": "r²SCAN+rVV10", "program": "dft", "energy_above_hull_meV_per_atom": 42, "magnetic_order": "none"}, "notes_on_the_results": {"notes": ["Holes, whose edge lies at Γ: 2.03 mₑ along a, 3.57 along b and 100 along c, with a harmonic mean of 3.83. Their density-of-states mass, with all bands and valleys, is 6.29 mₑ. At the edge's own wavevector, the next band lies 0.05 eV lower. Among the states within 0.1 eV of the edge, that vertical distance falls to zero.", "With spin–orbit coupling the valence top is at the zone-boundary point k = (0, 0, 1), so the holes' masses may differ from these."]}, "run_times": {"this_property": ["r²SCAN+rVV10 single point with band energies, 3 runs (7 atoms, 48 k-points): from 9 s (bands at 1 k-point) to 16 s (bands at 59 k-points) on 4 vCPUs (Intel Xeon), summing to 37 s.", "r²SCAN+rVV10 single point with band energies, 4 runs (7 atoms, 48 k-points): from 6 s (bands at 270 k-points) to 13 s (bands at 320 k-points) on 16 vCPUs (Intel Xeon), summing to 36 s.", "BoltzTraP2, band interpolation and Boltzmann transport (7 atoms, 9 bands, 584 irreducible k-points): 23 s on 4 vCPUs (AMD EPYC).", "Together these used 14 vCPU-minutes."]}}